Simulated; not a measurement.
{"formula": "Fr2RbBiBr6", "space_group": "P2_1/c", "property": "electric field gradients and quadrupole couplings", "method": {"name": "r²SCAN+rVV10", "program": "dft", "known_error": "In our tests on 74 crystals, 83 quadrupole couplings of various elements lay typically 10% from the measured ones, and within 25% four times in five, though small ones can be far off."}, "notes": ["The gradients are for atoms at rest. Vzz is the tensor's principal value of largest size. A coupling is the size of eQVzz/h, for the isotope's tabulated quadrupole moment Q (Stone, IAEA, INDC(NDS)-0833, 2021, and for Bi arXiv:2503.19488). A site's number counts its element's sites in the structure's order. The gradients are calculated with harder PAW data than usual, which can change the gradients at elements other than Bi by about a tenth.", "Spin–orbit coupling is left out, which can move the gradients at and beside Bi. In our tests it moved some heavy elements' by next to nothing, and Bi's in Bi₂Se₃ by over half.", "The remaining notes are on the crystal's structure and ground state.", "Nearly all the compounds of Fr from which the hull is built are copies of like elements' compounds, so a missing competing phase is likelier than usual.", "Without spin–orbit coupling, the gap in r²SCAN+rVV10 of a compound of Pb, Bi or Po can be far wider than the real one, as it is in PbTe and Bi₂Te₃.", "With spin–orbit coupling a gap in r²SCAN+rVV10 is usually too narrow, so it needn't be nearer the real one than the gap without."], "caution": "Some of these results are doubtful; see the notes after them.", "structure": {"cell": {"a": 7.926, "b": 8.793, "c": 14.456, "beta": 123.52}, "sites": [["Fr", "4e", 0.2858, 0.0785, 0.7533], ["Rb", "2a", 0, 0, 0], ["Bi", "2d", 0.5, 0, 0.5], ["Br", "4e", 0.1964, 0.0113, 0.2675], ["Br", "4e", 0.2302, 0.6685, 0.0346], ["Br", "4e", 0.3711, 0.2156, 0.0375]], "relaxed_in": "r²SCAN+rVV10", "starting_structure": "a guess, made by putting other elements into another crystal's structure, with its cell estimated from like compounds, by learned potentials and a fit to DFT's volumes"}, "values": {"sites": {"Fr": {"Vzz_1e21_V_per_m2": -6.6, "asymmetry": 0.65}, "Rb": {"Vzz_1e21_V_per_m2": -1.4, "asymmetry": 0.83, "isotope": "87Rb", "quadrupole_coupling_size_MHz": 4.52, "highest_NQR_line_MHz": 2.51}, "Bi": {"Vzz_1e21_V_per_m2": -2.54, "asymmetry": 0.6, "Vzz_axis": "at 82° to its shortest bond (to Br)", "isotope": "209Bi", "quadrupole_coupling_size_MHz": 25.9, "highest_NQR_line_MHz": 4.19}, "Br1": {"Vzz_1e21_V_per_m2": 20.5, "asymmetry": 0.12, "isotope": "79Br", "quadrupole_coupling_size_MHz": 153, "highest_NQR_line_MHz": 76.8}, "Br2": {"Vzz_1e21_V_per_m2": 20.7, "asymmetry": 0.11, "isotope": "79Br", "quadrupole_coupling_size_MHz": 155, "highest_NQR_line_MHz": 77.4}, "Br3": {"Vzz_1e21_V_per_m2": 21.3, "asymmetry": 0.16, "isotope": "79Br", "quadrupole_coupling_size_MHz": 159, "highest_NQR_line_MHz": 79.8}}}, "ground_state": {"method": "r²SCAN+rVV10", "program": "dft", "energy_above_hull_meV_per_atom": 25, "magnetic_order": "none"}, "notes_on_the_results": {"notes": ["By Löwdin's projections, Bi's p orbital along the axis of Vzz holds 0.67 electrons, and the two across it 0.66 each on average. These counts move charge from anions to cations, so they compare only between sites with like neighbours, and to about 0.03 electron. In our tests an imbalance of under 0.2 electron followed the gradient poorly.", "Where the asymmetry is near 1, Vzz's sign and axis say little."]}, "run_times": {"this_property": ["r²SCAN+rVV10 single point with electric field gradients (20 atoms, 60 k-points, 800 eV cutoff): 90 s on 16 vCPUs (Intel Xeon).", "r²SCAN+rVV10 single point (20 atoms, 60 k-points): 39 s on 16 vCPUs (Intel Xeon).", "Together these used 34 vCPU-minutes."]}}